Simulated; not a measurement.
{"formula": "Sc5CoBi2", "space_group": "Pbam", "property": "Bader charges", "method": {"name": "r²SCAN, with Bader's analysis of the density", "program": "our DFT code", "known_error": "In our tests on over 100 crystals, our DFT code's and VASP's mean charges of an element differed by 0.01 e in the median, and by about 0.3 e at most, in perchlorates, where our DFT code's match a calculation with all the electrons."}, "notes": ["Sites are numbered by element in the order of the structure's list, and are given only where an element's atoms differ by 0.05 e or more.", "A Bader charge is not an oxidation state: in a salt it's usually smaller, and in an alloy it also counts how the atoms share the space.", "Our own script averages the atoms' charges, and gives any maximum of the density on a bond between two like atoms of a non-metal or metalloid to those atoms.", "Electrons between the atoms, as in an electride, count as an atom's unless the density has a maximum there.", "The values leave out spin–orbit coupling.", "The remaining notes are on the crystal's structure and ground state.", "r²SCAN puts the magnetic metals Cr, Fe and Co too low in energy beside many of their compounds, so one that has been made can seem unstable, most of all where that element is among its competing phases."], "caution": "The crystal's structure or ground state is in some doubt; see the notes after the results.", "values": {"mean_charges_e": {"Sc": 1.35, "Co": -2.89, "Bi": -1.94}, "charges_of_unlike_sites_e": {"Sc1": 1.28, "Sc2": 1.4, "Sc3": 1.35}, "mean_basin_volumes_Å3": {"Sc": 13.7, "Co": 33.3, "Bi": 40.9}}, "structure": {"cell": {"a": 7.446, "b": 11.555, "c": 4.264}, "sites": [["Sc", "2a", 0, 0, 0], ["Sc", "4g", 0.1303, 0.3167, 0], ["Sc", "4h", 0.1767, 0.5582, 0.5], ["Co", "2c", 0, 0.5, 0], ["Bi", "4h", 0.0669, 0.825, 0.5]], "relaxed_in": "r²SCAN", "starting_structure": "a calculated one from the Alexandria database"}, "ground_state": {"method": "r²SCAN", "program": "our DFT code", "energy_above_hull_meV_per_atom": 30, "magnetic_order": "ferromagnetic", "kind_of_order_is_decided_in_this_method": false}, "notes_on_the_results": {"notes": ["The remaining notes are on the crystal's structure and ground state.", "DFT often gives a metal weak moments that the real one lacks, so this one's may not be real."]}, "run_times": {"this_property": ["Our DFT code, r²SCAN single point with Bader charges (16 atoms, 240 k-points, spin-polarised): 1.8 min on 16 vCPUs (AMD EPYC)."]}}